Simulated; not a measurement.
{"formula": "YBiBr6", "space_group": "C2", "property": "refractive index and optical absorption", "method": {"name": "r²SCAN+rVV10 by independent particles, moved to HSE06's gap, without excitons, local fields, phonons or spin–orbit coupling", "program": "dft", "known_error": "In our tests on 54 crystals with direct gaps over 1.2 eV, it missed the refractive index measured below the gap by 3% on average, while Abbe numbers were about a quarter too high, and absorption near the edge was often only half the measured."}, "notes": ["Local fields would lower the index and the absorption most for light polarised perpendicular to its layers. In our tests on four layered semiconductors, that index less the one within the layers was 0.2 to 0.6 too high, so a large birefringence may be half the real one, and a small one many times too small or of the wrong sign. If p, d or f levels of Bi form a band edge, spin–orbit coupling mixes them, which can shrink the spread between polarisations.", "The onsets share the error of HSE06's gap. In our tests on 56 compounds of Tl, Pb or Bi, HSE06 without spin–orbit coupling missed the measured gap by 0.5 eV on average, and was usually too wide.", "Coordinates of k are in the reciprocal axes of the conventional cell.", "The remaining notes are on the crystal's structure and ground state.", "Without spin–orbit coupling, the gap in r²SCAN+rVV10 of a compound of Pb, Bi or Po can be far wider than the real one, as it is in PbTe and Bi₂Te₃.", "With spin–orbit coupling a gap in r²SCAN+rVV10 is usually too narrow, so it needn't be nearer the real one than the gap without."], "caution": "Some of these results are doubtful; see the notes after them.", "structure": {"cell": {"a": 7.122, "b": 12.322, "c": 6.778, "beta": 110.34}, "sites": [["Y", "2a", 0, 0, 0], ["Bi", "2a", 0, 0.3327, 0], ["Br", "4c", 0.2406, 0.9969, 0.7498], ["Br", "4c", 0.237, 0.1625, 0.2568], ["Br", "4c", 0.2507, 0.3402, 0.7482]], "relaxed_in": "r²SCAN+rVV10", "starting_structure": "a calculated one from the Open Quantum Materials Database"}, "values": {"refractive_index_at_long_wavelengths": 2.07, "electronic_permittivity": 4.29, "refractive_index_at_589_nm": 2.16, "refractive_index_at_589_nm_by_polarisation": {"perpendicular to the ab plane": 2.12, "along a": 2.18, "along b": 2.18}, "birefringence_at_long_wavelengths": 0.053, "birefringence_at_589_nm": 0.063, "abbe_number": 16, "onset_of_direct_absorption_at_1_per_μm_eV": 4.43, "onset_above_band_gap_eV": 0.04, "onset_of_direct_absorption_at_10_per_μm_eV": 4.52, "direct_absorption_at_589_nm_per_μm": 0, "efficiency_of_an_ideal_solar_cell_0.5_μm_thick_by_direct_absorption_percent": 0.0}, "ground_state": {"method": "r²SCAN+rVV10", "program": "dft", "energy_above_hull_meV_per_atom": 0, "magnetic_order": "none"}, "notes_on_the_results": {"notes": ["Every transition is moved up by 0.48 eV, which makes the least direct gap 4.43 eV, as in HSE06. The band gap in HSE06 is 4.39 eV, and without phonons nothing is absorbed between the two.", "The transition across r²SCAN+rVV10's least direct gap, at a point near k = (0.21, 0, 0.24), is allowed: its Kane energy 2|p|²/m is 1.39 eV, as a mean over polarisations.", "Some polarisation reaches 1 per μm at 4.43 eV, and at 4.54 eV all of them do, a spread of 0.11 eV. The first polarisation lies at 43° from c and the last along b, 90° apart.", "Up to 11 eV, the mean ε₂, smoothed by 0.1 eV, has peaks of 9.3 at 4.9 eV, 8.1 at 5.9 eV and 3.7 at 8.0 eV.", "Spin–orbit coupling, which is left out, narrows the least direct gap by 1.15 eV, and may move the onsets by as much."]}, "run_times": {"this_property": ["HSE06 single point with band energies (8 atoms, 3×3×3 k-mesh, bands at 8 k-points): 35 s on 16 vCPUs (Intel Xeon).", "r²SCAN+rVV10 single point with independent-particle optics (8 atoms, 4×4×4 k-mesh, 87 bands, k·p interpolation between the k-points): 75 s on 4 vCPUs (Intel Xeon).", "r²SCAN+rVV10 single point with independent-particle optics (8 atoms, 4×4×4 k-mesh, 1 k-point for the optics, 28 empty bands): 52 s on 4 vCPUs (Intel Xeon).", "Together these used 18 vCPU-minutes."]}}